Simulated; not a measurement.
{"formula": "Ba6Te3SeBr2", "space_group": "C2/m", "property": "relaxed structure and formation energy", "method": {"name": "r²SCAN+rVV10", "program": "our DFT code"}, "notes": ["A learned potential took the relaxation's first steps, and DFT finished it. No distortion of lower symmetry was looked for, except any that an order of spins or orbitals brings, so the crystal may be unstable against one.", "The values with spin–orbit coupling rest on a further run, with no atom moved. All the others leave it out.", "The hull is built from a list of measured and predicted phases of these elements, in the same method. Most of those were relaxed by a learned potential and then loosely by DFT, which in a few left the potential's cell as it was.", "The states at the Fermi level are averaged over about 0.1 eV.", "A label such as Ba1 counts that element's sites, in the structure's order.", "Our list of phases has no other structure of this formula, so none was compared."], "values": {"formation_energy_eV_per_atom": -2.098, "energy_above_hull_meV_per_atom": 10, "cohesive_energy_eV_per_atom": 4.31, "band_gap_eV": 0.0, "states_at_fermi_level_per_eV_per_atom": 0.35, "unenhanced_sommerfeld_coefficient_mJ_per_K2_per_mol_of_atoms": 0.83, "density_g_per_cm3": 5.11, "volume_Å3_per_atom": 39.11, "magnetic_order": "none", "formation_energy_with_spin_orbit_eV_per_atom": -2.094, "band_gap_with_spin_orbit_eV": 0.0, "states_at_fermi_level_with_spin_orbit_per_eV_per_atom": 0.35, "dimensions_of_bonding": 3, "is_polar": false, "nearest_neighbours_Å": {"Ba–Se": 3.3, "Ba–Te": 3.39, "Ba–Br": 3.4}, "neighbours": {"Ba1": "1 Se at 3.31 Å, 2 Br at 3.41 Å and 3 Te (2 at 3.41 and 1 at 3.48 Å) [BaSeBr₂Te₃ octahedron]", "Ba2": "1 Se at 3.30 Å, 3 Te (2 at 3.39 and 1 at 3.46 Å) and 2 Br at 3.40 and 3.42 Å [BaSeTe₃Br₂ octahedron]", "Te1": "6 Ba (4 at 3.39 and 2 at 3.48 Å)", "Te2": "6 Ba (2 at 3.39, 2 at 3.41 and 2 at 3.46 Å)", "Se": "6 Ba (4 at 3.30 and 2 at 3.31 Å)", "Br": "6 Ba (2 at 3.40, 2 at 3.41 and 2 at 3.42 Å)"}, "lowest_mixture_of_other_formulas": [{"formula": "Ba6Te5Br", "space_group": "C2/m", "share_of_atoms": 0.6, "formation_energy_eV_per_atom": -2.095, "structure_is_from": "Alexandria"}, {"formula": "Ba6Se5Br", "space_group": "C2/m", "share_of_atoms": 0.2, "formation_energy_eV_per_atom": -2.335, "structure_is_from": "Alexandria"}, {"formula": "BaBr2", "space_group": "Pnma", "share_of_atoms": 0.15, "formation_energy_eV_per_atom": -2.556, "structure_is_from": "the Materials Project"}, {"formula": "Ba", "share_of_atoms": 0.05}], "energy_above_that_mixture_meV_per_atom": 10}, "structure": {"cell": {"a": 8.378, "b": 14.498, "c": 8.213, "beta": 109.79}, "sites": [["Ba", "4i", 0.2599, 0, 0.747], ["Ba", "8j", 0.2427, 0.3386, 0.7439], ["Te", "2a", 0, 0, 0], ["Te", "4g", 0, 0.3294, 0], ["Se", "2d", 0, 0.5, 0.5], ["Br", "4h", 0, 0.1657, 0.5]], "relaxed_in": "r²SCAN+rVV10", "before_relaxation": {"source": "a calculated one from the Alexandria database", "space_group": "C2/m", "cell": {"a": 8.479, "b": 14.662, "c": 8.336, "beta": 109.75}, "sites": [["Ba", "4i", 0.2624, 0, 0.7493], ["Ba", "8j", 0.2426, 0.3394, 0.7465], ["Te", "2a", 0, 0, 0], ["Te", "4g", 0, 0.3292, 0], ["Se", "2d", 0, 0.5, 0.5], ["Br", "4h", 0, 0.1659, 0.5]]}}, "repeats": [{"of": "relaxation and ground state", "report": ["VASP relaxed Ba₆Te₃SeBr₂ again in r²SCAN+rVV10, from our DFT code's structure but with its own starting spins, with VASP's own PAW files and energies of the elements. Our DFT code's values are in brackets.", "It has space group C2/m, with a = 8.377 Å (8.378 Å), b = 14.534 Å (14.498 Å), c = 8.222 Å (8.213 Å), β = 109.89° (109.79°), and no atom shifted by more than 0.002 Å within the cell.", "Formation energy: −2.095 eV per atom (−2.098).", "Volume: 39.22 Å³ per atom (39.11).", "Gap: 0.00 eV (0.00)."], "run_times": {"this_calculation": ["The learned potential PET-OMat, finite-difference Hessian to precondition DFT's relaxation, 2 runs (12 atoms): 6 to 7 s each on 4 vCPUs (AMD EPYC)."]}}], "notes_on_the_results": {"notes": ["Through its 3 Te, 1 Se and 2 Br, each Ba shares edges with 12 Ba, and corners with 6 Ba (Ba–Se/Br/Te–Ba 175 to 180°).", "The formation energy is relative to bcc Ba, trigonal Te, trigonal Se and solid Br₂.", "No moments survive from a start with parallel spins."], "on_the_method": {"known_error": "On compounds with a large volume per atom in our tests, it missed measured formation enthalpies by 0.06 eV per atom and volumes by 1.7% on average. Its competing phases and elements may have used any of our builds. Put on one zero, their energies agreed within 0.13 meV per atom in nine of ten, but about one magnetic run in fifty ended in another state."}}, "run_times": {"relaxation_and_ground_state": ["The learned potential PET-MAD, first guess at the structure, which DFT may not use (12 atoms): 9 s on 4 vCPUs (AMD EPYC).", "Our DFT code, r²SCAN+rVV10 single point (12 atoms, 3×3×3 k-mesh, spin-polarised): 19 s on 4 vCPUs (Intel Xeon).", "Our DFT code, r²SCAN+rVV10 single point, 2 runs (12 atoms, 80 k-points, light settings): 9 s and 15 s (spin-polarised) on 16 vCPUs (Intel Xeon).", "Our DFT code, r²SCAN+rVV10 relaxation, 2 runs (12 atoms): 17 s (100 k-points, 5 steps) and 20 s (6×6×6 k-mesh, 2 steps) on 16 vCPUs (Intel Xeon).", "Our DFT code, r²SCAN+rVV10 single point with band energies (12 atoms, 96 k-points, bands at 150 k-points): 31 s on 16 vCPUs (Intel Xeon).", "Our DFT code, r²SCAN+rVV10 single point with density of states (12 atoms, 36 k-points, 288-point k-mesh for the density of states): 14 s on 16 vCPUs (Intel Xeon).", "Our DFT code, r²SCAN+rVV10+SOC single point with density of states (12 atoms, 36 k-points, 288-point k-mesh for the density of states): 61 s on 16 vCPUs (Intel Xeon).", "Together these used 46 vCPU-minutes."]}}